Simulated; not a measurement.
{"formula": "CsCdAuS2", "space_group": "Cmme", "property": "relaxed structure and ground state", "method": {"name": "B3LYP", "program": "dft", "in_general": "The crystal is relaxed with density functional theory in a plane-wave PAW code, using B3LYP, a hybrid functional that was fitted to molecules, with a fifth of exact exchange, with spin. DFT starts from a learned potential's guess (PET-MAD or PET-OMat) where that lies near the starting structure, and from the starting structure too where the guess goes far. A few collinear magnetic orders are tried wherever a moment survives, and the relaxation keeps the starting symmetry unless such an order lowers it. All this is at 0 K, for perfectly ordered crystals, without zero-point energy, spin–orbit coupling, a Hubbard U or long-range dispersion forces. Here r²SCAN relaxes each crystal first and searches its magnetic orders. B3LYP then relaxes it again on a coarser k-mesh, and its energy is corrected to the usual mesh by the change that r²SCAN shows between the two. In HSE06, where we tested it, that leaves an error of about 2 meV per atom in an insulator, and up to 20 in a metal. Where both functionals give a crystal no moments and a gap of over 0.15 eV, and r²SCAN shows that the coarser mesh displaces its structure, that is corrected in the same way."}, "values": {"volume_Å3_per_atom": 32.02, "density_g_per_cm3": 5.25, "formation_energy_eV_per_atom": -0.899, "band_gap_eV": 3.25, "least_direct_gap_eV": 3.69, "magnetic_order": "none"}, "structure": {"cell": {"a": 6.998, "b": 14.397, "c": 6.357}, "sites": [["Cs", "4g", 0, 0.25, 0.2662], ["Cd", "4a", 0.25, 0, 0], ["Au", "4d", 0, 0, 0.5], ["S", "8m", 0, 0.1003, 0.792]], "relaxed_in": "B3LYP", "starting_structure": "a measured one from the Crystallography Open Database", "before_relaxation": {"space_group": "Cmme", "cell": {"a": 6.583, "b": 14.055, "c": 6.037}, "sites": [["Cs", "4g", 0, 0.25, 0.2719], ["Cd", "4a", 0.25, 0, 0], ["Au", "4d", 0, 0, 0.5], ["S", "8m", 0, 0.1087, 0.7881]]}}, "measured": ["Measured at an unlisted temperature: a = 6.583 Å, b = 14.055 Å and c = 6.037 Å (Chemistry - A European Journal, 1998; COD 1510375). The relaxed volume is 14.7% larger. In the measured cell, the relaxed fractional coordinates put every atom within 0.12 Å of its measured place."], "notes_on_the_results": {"notes": ["Relaxed CsCdAuS₂: space group Cmme, 10 atoms in the primitive cell, 32.02 Å³ per atom, 5.25 g/cm³", "Neighbours: Cs has 8 S (2 at 3.71, 2 at 3.98 and 4 at 4.13 Å) and 2 Au at 3.89 Å [CsS₈ cube]. Cd has 4 S at 2.63 Å [CdS₄ tetrahedron, angles 96 to 120°]. Au has 2 S at 2.35 Å (180° apart). S has 1 Au at 2.35 Å, 2 Cd at 2.63 Å and 4 Cs (1 at 3.71, 1 at 3.98 and 2 at 4.13 Å). The shortest Cd–Cd distance is 3.50 Å, Au–Au 3.50 Å and Cd–Au 3.63 Å.", "Formation energy: −0.899 eV per atom, from bcc Cs (space group Im-3m), hcp Cd (space group P6_3/mmc), fcc Au (space group Fm-3m) and orthorhombic S₈ (space group Fddd).", "Magnetism: no moments.", "r²SCAN had relaxed the crystal to 28.79 Å³ per atom.", "Band gap (B3LYP): 3.25 eV, indirect, from the zone-boundary point k = (0, 1, 0.5) to Γ. The least direct gap is 3.69 eV, at Γ. On this structure r²SCAN's gap is 2.36 eV, and its least direct gap is 2.77 eV. Here k is in the reciprocal axes of the conventional cell."]}, "run_times": {"this_calculation": ["r²SCAN single point, 4 runs (10 atoms): from 6 s (3×3×3 k-mesh) to 37 s (36 k-points, spin-polarised) on 4 vCPUs, summing to 81 s.", "r²SCAN relaxation (10 atoms, 36 k-points, 5 steps): 17 s on 4 vCPUs (AMD EPYC).", "B3LYP relaxation (10 atoms, 3×3×3 k-mesh, 5 steps): 38 s on 16 vCPUs (AMD EPYC).", "r²SCAN single point with band energies, 3 runs (10 atoms, 36 k-points): from 9 s (bands at 29 k-points) to 24 s (bands at 17 k-points) on 4 vCPUs, summing to 46 s.", "B3LYP single point with band energies (10 atoms, 36 k-points, bands at 2 k-points): 22 s on 16 vCPUs (AMD EPYC).", "Together these used 26 vCPU-minutes."]}}